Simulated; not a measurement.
{"formula": "C6H13Cl2CoN5O4", "space_group": "P-1", "property": "refractive index and optical absorption", "method": {"name": "r²SCAN+rVV10 by independent particles, moved to HSE06's gap, without excitons, local fields, phonons or spin–orbit coupling", "program": "dft", "known_error": "We have no test on magnets, and in our tests on 54 other crystals with direct gaps over 1.2 eV, it missed the refractive index measured below the gap by 3% on average."}, "notes": ["The onsets share the error of HSE06's gap. In our tests on 44 magnetic insulators of 3d metals, HSE06 missed the measured gap, mostly an edge of absorption, by 0.7 eV on average, and was usually too wide.", "The remaining notes are on the crystal's structure and ground state.", "Without a U, the gap in r²SCAN+rVV10 of a compound with moments on an open d shell can be several times too narrow.", "r²SCAN+rVV10 can choose the wrong magnetic order, or give one to a crystal that really has none."], "caution": "Some of these results are doubtful; see the notes after them.", "structure": {"cell": {"a": 6.348, "b": 9.65, "c": 10.966, "alpha": 110.58, "beta": 96.63, "gamma": 105.78}, "sites": [["Co", "2i", 0.0816, 0.1386, 0.2967], ["C", "2i", 0.1843, 0.3444, 0.9106], ["C", "2i", 0.2267, 0.4891, 0.1533], ["C", "2i", 0.2467, 0.4903, 0.028], ["C", "2i", 0.2843, 0.6295, 0.2623], ["C", "2i", 0.3222, 0.6346, 0.0169], ["C", "2i", 0.3741, 0.7718, 0.1286], ["O", "2i", 0.0669, 0.8265, 0.5425], ["O", "2i", 0.2369, 0.1293, 0.1397], ["O", "2i", 0.2426, 0.3809, 0.3805], ["O", "2i", 0.3175, 0.5349, 0.6481], ["N", "2i", 0.0703, 0.1039, 0.7839], ["N", "2i", 0.1077, 0.1842, 0.708], ["N", "2i", 0.1172, 0.2004, 0.9114], ["N", "2i", 0.1808, 0.3359, 0.7855], ["N", "2i", 0.3563, 0.7657, 0.2476], ["H", "2i", 0.0107, 0.8485, 0.4664], ["H", "2i", 0.1632, 0.3806, 0.1662], ["H", "2i", 0.1764, 0.1306, 0.0539], ["H", "2i", 0.231, 0.862, 0.5617], ["H", "2i", 0.2488, 0.4306, 0.4768], ["H", "2i", 0.2659, 0.4673, 0.6957], ["H", "2i", 0.274, 0.6278, 0.6881], ["H", "2i", 0.2741, 0.6375, 0.3621], ["H", "2i", 0.337, 0.6417, 0.9219], ["H", "2i", 0.3932, 0.1336, 0.1449], ["H", "2i", 0.3987, 0.4071, 0.3711], ["H", "2i", 0.3938, 0.8716, 0.3288], ["H", "2i", 0.4322, 0.8876, 0.1274], ["Cl", "2i", 0.2452, 0.8436, 0.8326], ["Cl", "2i", 0.407, 0.1145, 0.4231]], "relaxed_in": "r²SCAN+rVV10", "starting_structure": "a measured one from the Crystallography Open Database"}, "values": {"refractive_index_at_long_wavelengths": 1.73, "electronic_permittivity": 3.0, "refractive_index_at_589_nm": 1.77, "refractive_index_at_589_nm_by_polarisation": {"at 5° from a": 1.61, "at 26° from c": 1.78, "at 50° from b": 1.9}, "birefringence_at_long_wavelengths": 0.256, "birefringence_at_589_nm": 0.295, "abbe_number": 25, "onset_of_direct_absorption_at_1_per_μm_eV": 3.04, "onset_above_band_gap_eV": 0.0, "onset_of_direct_absorption_at_10_per_μm_eV": 5.02, "direct_absorption_at_589_nm_per_μm": 0, "efficiency_of_an_ideal_solar_cell_0.5_μm_thick_by_direct_absorption_percent": 3.1}, "ground_state": {"method": "r²SCAN+rVV10", "program": "dft", "energy_above_hull_meV_per_atom": 184, "magnetic_order": "antiferromagnetic"}, "notes_on_the_results": {"notes": ["Every transition is moved up by 1.80 eV, which makes the least direct gap 3.04 eV, as in HSE06. That is also its band gap.", "The transition across r²SCAN+rVV10's least direct gap is weak: its Kane energy 2|p|²/m is 0.01 eV, as a mean over polarisations. That is summed over the 2 transitions within about 0.03 eV of the lowest. The first transition at that point whose mean Kane energy is 1 eV or more lies 2.58 eV higher.", "Some polarisation reaches 1 per μm at 3.04 eV, but from 3.79 to 4.15 eV none does, and only at 4.83 eV do they all. The first polarisation lies at 45° from b and the last at 22° from a, 90° apart. In between, the strongest absorption falls back to 0.19 per μm, at 3.95 eV.", "Up to 10 eV, the mean ε₂, smoothed by 0.1 eV, has peaks of 2.4 at 5.6 eV, 2.1 at 6.2 eV, 1.9 at 7.5 eV and 2.0 at 9.3 eV.", "Sunlight (AM1.5G) offers 1.7 mA/cm² above the band gap of 3.04 eV, of which a film 500 nm thick on a mirror, with no reflection at its front, absorbs 1.2. With only the radiative loss of a perfect absorber with that gap, a film's efficiency would be 3.1%. That is as uncertain as the absorption near the edge.", "The shift exceeds the gap that it corrects, so the strength of the absorption near the edge is uncertain. Where that absorption is strong, the index is uncertain too, even at long wavelengths. In a magnet one shift for all transitions is crude, and those within an ion's own shell, which colour many such crystals, are missing.", "A weaker band lies below the main absorption, and the onset at 1 per μm may be either's.", "The remaining notes are on the crystal's structure and ground state.", "Its volume ends 5% smaller than in the measured structure from which it began. The calculation leaves out thermal and zero-point expansion."]}, "run_times": {"this_property": ["HSE06 single point with band energies (124 atoms, 6 k-points, bands at 1 k-point, spin-polarised): 2.6 min on 32 vCPUs (Intel Xeon).", "r²SCAN+rVV10 single point with independent-particle optics (124 atoms, 48 k-points, 24-point k-mesh for the optics, 544 bands, k·p interpolation between the k-points, spin-polarised): 5.5 min on 16 vCPUs (AMD EPYC).", "r²SCAN+rVV10 single point with independent-particle optics (124 atoms, 48 k-points, 1 k-point for the optics, 166 empty bands, spin-polarised): 8.3 min on 16 vCPUs (AMD EPYC).", "Together these used 5.1 vCPU-hours."]}}